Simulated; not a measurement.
{"material": "amorphous Hf₆₀Si₂₉Al₁₁ oxynitride with 38% N", "family": "amorphous high-κ oxides", "design": {"base": "Hf", "second": "Al", "second_percent": 11, "third": "Si", "third_percent": 29, "fourth": null, "fourth_percent": 0, "nitrogen": 38}, "nominal_atomic_percent": {"Al": 4.18, "Hf": 22.78, "N": 23.58, "O": 38.47, "Si": 11.01}, "method": "One cell of this glass, which learned potentials quenched from the melt and DFT then relaxed. One cell's values scatter about the glass's. Springs kept the hot anions from pairing. So fast a quench leaves more disorder than a real glass has, and the composition may really crystallise or unmix. VASP then calculated the cells in r²SCAN+rVV10 at one k-point, without spin. A cell counts as relaxed if no force is over 0.15 eV/Å. A learned potential proposes how the ions follow a strain or a field, and directions in which it slides are pinned. That can leave one cell's modulus a fifth too high. The moduli are Voigt's averages, an upper bound. Neighbours are counted within 1.32 times the cation's usual distance to its three nearest anions, and their means are over the cations. The mean bond length averages each kind of bond's median. The formation energy is from the elements' crystals and molecules, whose runs had their own cutoff and k-meshes, with no correction. The electrons' responses are plain r²SCAN's. The spectrum is of independent electrons on a finer mesh, with the empty bands raised by HSE06's shift. Tauc's line is fitted where α is 30,000 to 200,000 per cm, and no gap is given where it ends well below the cells' lowest transitions. The index is at 633 nm, from ε∞ in a finite field, with that spectrum's dispersion.", "check_against_measurements": {"summary": "Against measurements on dense films and bulk glasses of oxides and oxynitrides, this method's mean error, and its root-mean-square error in a change, were: density 1% low and 5% (45 cases); Young's modulus 18% low and 21% (29 cases); index 1% high and 3% (34 cases); dielectric constant κ 3% low and 37% (76 cases); Tauc gap 13% low and 23% (31 cases, and 1 with no value). Over amorphous materials of all sorts, they were 1% high and 2% for 50 bond lengths, and 1% high and 13% for 53 coordination numbers. No formation energy or thermal conductivity was compared.", "properties": {"density": {"bar": "met", "least_change_taken_as_resolved": "12%"}, "Young's modulus": {"bar": "missed, with an error in a change of 21% (23% among films), against a bar of 11% and 64% for predicting no change", "least_change_taken_as_resolved": "26%"}, "refractive index": {"bar": "missed, with an error in a change of 4.1% among films, against a bar of 3.5% and 19% for predicting no change", "least_change_taken_as_resolved": "7%"}, "dielectric constant κ": {"bar": "missed, with an error in a change of 37% (45% among films), against a bar of 15% and 90% for predicting no change", "least_change_taken_as_resolved": "57%"}, "Tauc gap": {"bar": "missed, with an error in a change of 23%, against a bar of 9% and 39% for predicting no change", "least_change_taken_as_resolved": "26%"}, "mean bond length": {"bar": "missed, with an error in a change of 2.7% among films, against a bar of 2% and 22% for predicting no change", "least_change_taken_as_resolved": "4%"}, "mean coordination number": {"bar": "missed, with an error in a change of 13% (15% among films), against a bar of 10% and 69% for predicting no change", "least_change_taken_as_resolved": "17%"}}}, "atoms_in_the_cell": {"Al": 4, "Hf": 23, "N": 24, "O": 40, "Si": 12}, "density_g_per_cm3": 7.465, "youngs_modulus_gpa": 167.785, "mean_coordination": 5.333, "mean_bond_length_angstrom": 2.004, "formation_energy_ev_per_atom": -2.647, "static_dielectric_constant": 17.945, "refractive_index": 2.168, "tauc_gap_ev": 3.923, "bulk_modulus_gpa": 127.079, "shear_modulus_gpa": 65.544, "electronic_dielectric_constant": 4.513, "hse06_gap_between_levels_at_gamma_ev": 4.055, "failures": [], "structure_from_the_learned_potential": {"cubic_cell_side_angstrom": 10.74, "positions_angstrom": {"Al": [[9.368, 2.227, 7.871], [4.19, 1.512, 9.141], [6.838, 7.458, 9.73], [0.43, 1.772, 10.506]], "Hf": [[8.7, 6.665, 6.969], [1.671, 1.234, 7.492], [0.773, 6.065, 4.662], [0.739, 3.91, 1.701], [7.152, 4.13, 8.06], [7.863, 9.853, 1.333], [7.166, 0.029, 8.454], [3.671, 7.369, 9.461], [3.691, 4.932, 2.885], [2.489, 8.982, 6.376], [8.614, 5.77, 0.235], [6.566, 1.8, 3.695], [1.25, 2.326, 4.466], [6.975, 2.23, 0.109], [9.051, 0.654, 5.563], [8.984, 3.846, 5.22], [5.947, 7.583, 1.976], [1.23, 7.139, 1.471], [2.063, 9.912, 10.581], [3.217, 4.284, 7.056], [5.695, 5.849, 5.434], [3.572, 2.318, 1.445], [7.149, 8.864, 5.271]], "N": [[7.916, 2.444, 9.041], [3.668, 7.076, 2.388], [5.804, 9.606, 1.775], [3.252, 0.191, 1.463], [7.592, 7.919, 3.468], [1.725, 7.923, 10.044], [9.046, 0.263, 7.671], [5.104, 1.208, 10.709], [3.945, 4.309, 0.675], [7.796, 5.938, 8.997], [10.606, 6.605, 8.077], [1.191, 0.497, 3.396], [0.883, 9.892, 7.164], [9.462, 6.189, 5.023], [5.349, 6.588, 10.534], [8.962, 8.77, 6.345], [7.54, 3.558, 3.754], [7.631, 7.769, 0.661], [1.863, 2.881, 0.183], [9.61, 4.155, 7.337], [2.144, 7.581, 4.893], [2.417, 3.143, 2.934], [8.108, 2.241, 6.172], [6.883, 4.384, 0.918]], "O": [[10.453, 7.229, 2.919], [1.357, 5.134, 6.447], [3.252, 2.754, 8.367], [3.353, 9.56, 3.842], [0.405, 0.063, 10.684], [6.71, 8.914, 8.822], [3.583, 7.933, 7.616], [1.619, 9.07, 1.835], [6.724, 7.267, 6.473], [5.846, 5.56, 3.174], [9.872, 4.323, 0.584], [3.811, 5.048, 4.95], [9.587, 10.224, 2.251], [7.715, 0.146, 10.396], [7.462, 4.985, 6.123], [5.994, 10.067, 6.467], [5.178, 1.543, 5.155], [9.939, 8.852, 9.041], [4.978, 7.737, 4.661], [3.385, 0.095, 6.468], [3.297, 5.382, 9.017], [5.38, 1.163, 7.881], [2.753, 0.432, 9.133], [1.248, 4.284, 8.831], [0.139, 1.68, 6.166], [7.533, 10.735, 4.379], [10.291, 7.035, 0.153], [4.161, 9.244, 10.392], [0.19, 1.908, 8.767], [1.608, 5.578, 2.85], [1.613, 5.401, 0.43], [5.723, 3.798, 9.526], [10.509, 1.984, 1.481], [0.085, 3.992, 4.136], [9.778, 1.66, 3.883], [7.369, 1.271, 1.874], [8.447, 5.67, 2.475], [5.102, 2.816, 2.666], [2.473, 2.625, 6.036], [5.192, 4.731, 7.071]], "Si": [[10.404, 0.792, 2.632], [8.942, 6.904, 3.514], [4.962, 0.565, 6.373], [9.974, 9.569, 7.559], [4.745, 10.383, 0.732], [0.274, 4.996, 7.771], [0.131, 7.569, 9.428], [7.124, 4.631, 2.589], [2.416, 4.377, 10.127], [2.353, 10.237, 2.747], [3.513, 7.879, 3.887], [5.415, 4.865, 0.009]]}}, "structure_relaxed_by_dft": {"cubic_cell_side_angstrom": 10.713, "positions_angstrom": {"Al": [[9.378, 2.211, 7.85], [4.192, 1.496, 9.129], [6.814, 7.428, 9.689], [0.389, 1.783, 10.509]], "Hf": [[8.669, 6.648, 6.945], [1.666, 1.252, 7.49], [0.776, 6.028, 4.621], [0.713, 3.919, 1.713], [7.138, 4.072, 8.009], [7.837, 9.802, 1.369], [7.149, 0.019, 8.46], [3.674, 7.385, 9.397], [3.717, 4.858, 2.914], [2.486, 9.002, 6.282], [8.626, 5.764, 0.192], [6.547, 1.827, 3.705], [1.247, 2.337, 4.474], [6.963, 2.236, 0.107], [8.995, 0.641, 5.564], [8.968, 3.804, 5.189], [5.917, 7.533, 1.933], [1.3, 7.109, 1.491], [2.042, 9.9, 10.575], [3.189, 4.292, 7.074], [5.706, 5.813, 5.429], [3.539, 2.3, 1.434], [7.101, 8.839, 5.214]], "N": [[7.932, 2.429, 9.042], [3.648, 7.055, 2.349], [5.79, 9.574, 1.823], [3.253, 0.182, 1.509], [7.6, 7.916, 3.412], [1.742, 7.907, 10.016], [9.017, 0.261, 7.662], [5.089, 1.186, 10.7], [3.917, 4.288, 0.634], [7.757, 5.912, 8.945], [10.578, 6.57, 8.072], [1.176, 0.49, 3.436], [0.881, 9.895, 7.1], [9.428, 6.159, 4.995], [5.325, 6.57, 10.498], [8.928, 8.765, 6.302], [7.525, 3.58, 3.734], [7.612, 7.752, 0.635], [1.845, 2.864, 0.19], [9.576, 4.132, 7.323], [2.152, 7.522, 4.863], [2.403, 3.122, 2.938], [8.006, 2.233, 6.154], [6.858, 4.401, 0.896]], "O": [[10.47, 7.17, 2.901], [1.334, 5.115, 6.405], [3.275, 2.748, 8.361], [3.32, 9.528, 3.907], [0.379, 0.07, 10.693], [6.661, 8.876, 8.772], [3.557, 7.945, 7.542], [1.612, 9.052, 1.85], [6.713, 7.248, 6.435], [5.849, 5.573, 3.158], [9.846, 4.269, 0.524], [3.801, 5.026, 4.945], [9.551, 10.197, 2.3], [7.675, 0.129, 10.396], [7.458, 4.975, 6.1], [5.953, 10.043, 6.403], [5.133, 1.577, 5.139], [9.94, 8.834, 9.003], [4.998, 7.696, 4.611], [3.37, 0.134, 6.48], [3.305, 5.398, 8.993], [5.388, 1.159, 7.868], [2.739, 0.433, 9.128], [1.314, 4.253, 8.749], [0.083, 1.736, 6.194], [7.489, 0.003, 4.347], [10.28, 7.022, 0.163], [4.142, 9.209, 10.396], [0.196, 1.898, 8.77], [1.649, 5.534, 2.836], [1.584, 5.378, 0.411], [5.724, 3.746, 9.495], [10.468, 1.988, 1.524], [0.086, 3.989, 4.08], [9.752, 1.676, 3.92], [7.319, 1.291, 1.889], [8.457, 5.661, 2.428], [5.053, 2.896, 2.677], [2.448, 2.631, 6.049], [5.182, 4.719, 7.068]], "Si": [[10.371, 0.792, 2.665], [8.94, 6.889, 3.487], [4.945, 0.587, 6.359], [9.95, 9.547, 7.517], [4.741, 10.344, 0.765], [0.274, 4.964, 7.744], [0.15, 7.544, 9.409], [7.121, 4.643, 2.558], [2.442, 4.356, 10.114], [2.337, 10.207, 2.778], [3.516, 7.831, 3.863], [5.391, 4.85, 10.692]]}}, "run_times": ["melt and quench on the learned potential PET-MAD-S 1.6 (with VASP's single points, to correct its pressure), 6 runs (97 to 103 atoms): 2,782 to 7,656 s each on 4 vCPUs (AMD EPYC, Intel Xeon).", "r²SCAN+rVV10 relaxation in VASP, 6 runs (97 to 103 atoms): 331 to 734 s each on 16 vCPUs (AMD EPYC, Intel Xeon).", "r²SCAN response to a field in VASP, 4 runs (97 to 103 atoms): 585 to 1,757 s each on 16 vCPUs (AMD EPYC, Intel Xeon).", "r²SCAN+rVV10 force constants in VASP, 4 runs (97 to 103 atoms): 567 to 781 s each on 16 vCPUs (AMD EPYC, Intel Xeon).", "r²SCAN+rVV10 elastic constants in VASP, 5 runs (97 to 103 atoms): 870 to 1,372 s each on 16 vCPUs (AMD EPYC).", "HSE06 levels in VASP, 4 runs (97 to 103 atoms): 148 to 225 s each on 16 vCPUs (AMD EPYC).", "r²SCAN optical spectrum in VASP, 4 runs (97 to 103 atoms): 455 to 790 s each on 16 vCPUs (AMD EPYC, Intel Xeon).", "r²SCAN+rVV10 elastic constants in VASP, with no result: 1,104 s on 16 vCPUs (Intel Xeon)."]}